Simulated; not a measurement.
{"formula": "C21H18Si", "space_group": "P-1", "property": "refractive index and optical absorption", "method": {"name": "r²SCAN+rVV10 by independent particles, moved to HSE06's gap, without excitons, local fields, phonons or spin–orbit coupling", "program": "dft", "known_error": "In our tests on three crystals of molecules or rare-gas atoms the refractive index was 6 to 9% too high, partly because their relaxed cells are denser than the measured ones."}, "notes": ["Local fields, which are strong in a molecule or a molecular ion, would lower the index most along its bonds, and can halve the birefringence.", "The onsets rest on HSE06's gap, which is too narrow in such crystals, and leave out excitons, which lower a real edge and so take back much of that error, or reverse it. In our two tests, that gap lay 0.3 and 0.4 eV above the measured edge of absorption.", "The remaining notes are on the crystal's structure and ground state.", "In a crystal of molecules, the gap in r²SCAN+rVV10 was typically 35 to 45% narrower than by G₀W₀ in our tests."], "structure": {"cell": {"a": 9.548, "b": 9.475, "c": 10.069, "alpha": 77.94, "beta": 64.23, "gamma": 72.66}, "sites": [["Si", "2i", 0.1331, 0.2088, 0.086], ["C", "2i", 0.0881, 0.7198, 0.8182], ["C", "2i", 0.0713, 0.2215, 0.8284], ["C", "2i", 0.1142, 0.2088, 0.6798], ["C", "2i", 0.1566, 0.5827, 0.7579], ["C", "2i", 0.1729, 0.0228, 0.3332], ["C", "2i", 0.1915, 0.8033, 0.81], ["C", "2i", 0.1753, 0.4258, 0.345], ["C", "2i", 0.1865, 0.1846, 0.8886], ["C", "2i", 0.2014, 0.028, 0.1836], ["C", "2i", 0.2143, 0.8899, 0.4123], ["C", "2i", 0.2082, 0.3909, 0.2245], ["C", "2i", 0.2403, 0.3514, 0.0815], ["C", "2i", 0.2725, 0.8947, 0.1161], ["C", "2i", 0.2743, 0.1608, 0.5878], ["C", "2i", 0.2837, 0.7588, 0.3432], ["C", "2i", 0.322, 0.5304, 0.6919], ["C", "2i", 0.3124, 0.7611, 0.1951], ["C", "2i", 0.3565, 0.7504, 0.7462], ["C", "2i", 0.3473, 0.1347, 0.7941], ["C", "2i", 0.3908, 0.1239, 0.6451], ["C", "2i", 0.4219, 0.614, 0.6867], ["H", "2i", 0.0541, 0.7385, 0.1023], ["H", "2i", 0.0222, 0.2372, 0.6365], ["H", "2i", 0.0808, 0.5151, 0.762], ["H", "2i", 0.1157, 0.1237, 0.3893], ["H", "2i", 0.1426, 0.9112, 0.8537], ["H", "2i", 0.147, 0.4561, 0.4514], ["H", "2i", 0.1912, 0.8881, 0.528], ["H", "2i", 0.2071, 0.4504, 0.0126], ["H", "2i", 0.2949, 0.8946, 0.0008], ["H", "2i", 0.3144, 0.6556, 0.406], ["H", "2i", 0.3082, 0.1535, 0.4714], ["H", "2i", 0.3722, 0.4234, 0.6467], ["H", "2i", 0.3636, 0.6582, 0.1424], ["H", "2i", 0.3686, 0.3056, 0.0217], ["H", "2i", 0.4346, 0.8156, 0.7421], ["H", "2i", 0.4407, 0.1057, 0.8361], ["H", "2i", 0.4492, 0.4259, 0.3628], ["H", "2i", 0.5159, 0.0884, 0.5732]], "relaxed_in": "r²SCAN+rVV10", "starting_structure": "a measured one from the Crystallography Open Database"}, "values": {"refractive_index_at_long_wavelengths": 1.79, "electronic_permittivity": 3.22, "refractive_index_at_589_nm": 1.84, "refractive_index_at_589_nm_by_polarisation": {"at 36° from b": 1.73, "at 32° from a": 1.83, "at 37° from c": 1.95}, "birefringence_at_long_wavelengths": 0.205, "birefringence_at_589_nm": 0.226, "abbe_number": 24, "onset_of_direct_absorption_at_1_per_μm_eV": 4.99, "onset_above_band_gap_eV": 0.01, "onset_of_direct_absorption_at_10_per_μm_eV": 5.19, "direct_absorption_at_589_nm_per_μm": 0, "efficiency_of_an_ideal_solar_cell_0.5_μm_thick_by_direct_absorption_percent": 0.0}, "ground_state": {"method": "r²SCAN+rVV10", "program": "dft", "energy_above_hull_meV_per_atom": 211, "magnetic_order": "none"}, "notes_on_the_results": {"notes": ["Every transition is moved up by 0.80 eV, which makes the least direct gap 4.98 eV, as in HSE06. That is also its band gap.", "The transition across r²SCAN+rVV10's least direct gap, at Γ, is weak: its Kane energy 2|p|²/m is 0.64 eV, as a mean over polarisations. That is summed over the 2 transitions within about 0.03 eV of the lowest. The first transition at that point whose mean Kane energy is 1 eV or more lies 0.22 eV higher.", "Some polarisation reaches 1 per μm at 4.98 eV, and at 5.18 eV all of them do, a spread of 0.20 eV. The first polarisation lies at 38° from b and the last at 52° from a, 87° apart.", "Up to 12 eV, the mean ε₂, smoothed by 0.1 eV, has peaks of 7.4 at 5.8 eV and 1.5 at 7.4 eV.", "The remaining notes are on the crystal's structure and ground state.", "Its volume ends 5% smaller than in the measured structure from which it began. The calculation leaves out thermal and zero-point expansion."]}, "run_times": {"this_property": ["HSE06 single point with band energies (80 atoms, 8 k-points, bands at 5 k-points): 33 s on 32 vCPUs (Intel Xeon).", "r²SCAN+rVV10 single point with independent-particle optics (80 atoms, 3×3×3 k-mesh, 296 bands, k·p interpolation between the k-points): 65 s on 16 vCPUs (Intel Xeon).", "r²SCAN+rVV10 single point with independent-particle optics (80 atoms, 3×3×3 k-mesh, 1 k-point for the optics, 120 empty bands): 51 s on 16 vCPUs (Intel Xeon).", "Together these used 49 vCPU-minutes."]}}